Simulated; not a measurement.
{"formula": "Nd3Ni13B2", "space_group": "P6/mmm", "property": "relaxed structure and ground state", "method": {"name": "PBEsol", "program": "our DFT code", "in_general": "The crystal is relaxed with density functional theory in our DFT code, a plane-wave PAW code, using PBEsol, a GGA functional, with spin. DFT starts from a learned potential's guess (PET-MAD or PET-OMat) where that lies near the starting structure, and from the starting structure too where the guess goes far. A few collinear magnetic orders are tried wherever a moment survives, and the relaxation keeps the starting symmetry unless such an order lowers it. All this is at 0 K, for perfectly ordered crystals, without zero-point energy, spin–orbit coupling, a Hubbard U or long-range dispersion forces.", "caveats": ["Holding 4f in the core can leave false steps in formation energy against La and Lu, which keep it in the valence. We haven't measured them in PBEsol. A frozen 4f shell overstates the lanthanides' contraction. In our r²SCAN tests against measured cells, insulators' volumes were typically 2% too large with Pr or Nd and 1 to 2% too small with Dy to Tm, against 0.5% too large with Y, La or Lu.", "Our PAW files hold the 4f electrons of Nd in the core, as those of a trivalent ion, so its 4f moments and levels are left out unless a method treats that shell by name."]}, "notes": ["Nd is calculated as trivalent, with its 4f electrons held in the core, so their moment and levels are left out. Its PAW file is pslibrary's, regenerated by Quantum ESPRESSO 7.5's atomic code with an added f projector that was set by agreement with VASP.", "Holding 4f in the core can leave false steps in formation energy against La and Lu, which keep it in the valence. We haven't measured them in PBEsol. A frozen 4f shell overstates the lanthanides' contraction. In our r²SCAN tests against measured cells, insulators' volumes were typically 2% too large with Pr or Nd and 1 to 2% too small with Dy to Tm, against 0.5% too large with Y, La or Lu."], "values": {"volume_Å3_per_atom": 12.77, "density_g_per_cm3": 8.8, "formation_energy_eV_per_atom": -0.377, "band_gap_eV": 0.0, "magnetic_order_without_4f_moments": "antiferromagnetic", "net_spin_moment_without_4f_moments_μB_per_formula_unit": 0.0, "largest_atomic_spin_moment_without_4f_moments_μB": 0.25}, "structure": {"cell": {"a": 4.958, "c": 10.796}, "sites": [["Nd", "1a", 0, 0, 0], ["Nd", "2e", 0, 0, 0.3282], ["Ni", "3g", 0.5, 0, 0.5], ["Ni", "4h", "1/3", "2/3", 0.3194], ["Ni", "6i", 0.5, 0, 0.1338], ["B", "2c", "1/3", "2/3", 0]], "relaxed_in": "PBEsol", "starting_structure": "a measured one from the Crystallography Open Database", "before_relaxation": {"space_group": "P6/mmm", "cell": {"a": 5.005, "c": 10.904}, "sites": [["Nd", "1a", 0, 0, 0], ["Nd", "2e", 0, 0, 0.328], ["Ni", "3g", 0.5, 0, 0.5], ["Ni", "4h", "1/3", "2/3", 0.323], ["Ni", "6i", 0.5, 0, 0.134], ["B", "2c", "1/3", "2/3", 0]]}}, "measured": ["Measured at an unlisted temperature: a = 5.005 Å and c = 10.904 Å (Dopovidi Akademii Nauk Ukrains'koi RSR, Seriya A: Fiziko-Matematichni Ta Tekhnichni Nauki 43, 87, 1981; COD 1510785). The relaxed volume is 2.8% smaller. In the measured cell, the relaxed fractional coordinates put every atom within 0.04 Å of its measured place."], "notes_on_the_results": {"notes": ["Relaxed Nd₃Ni₁₃B₂: space group P6/mmm, 18 atoms in the primitive cell, 12.77 Å³ per atom, 8.80 g/cm³", "Neighbours: Nd1 has 6 B at 2.86 Å, 12 Ni at 2.87 Å and 2 Nd at 3.54 Å. Nd2 has 18 Ni (6 at 2.86, 6 at 3.10 and 6 at 3.25 Å) and 2 Nd at 3.54 and 3.71 Å. Ni1 has 8 Ni (4 at 2.42 and 4 at 2.48 Å) and 4 Nd at 3.10 Å [icosahedron]. Ni2 has 9 Ni (3 at 2.42, 3 at 2.46 and 3 at 2.86 Å) and 3 Nd at 2.86 Å. Ni3 has 2 B at 2.03 Å (89° apart), 6 Ni (2 at 2.46 and 4 at 2.48 Å) and 4 Nd (2 at 2.87 and 2 at 3.25 Å) [1 more Ni at 2.89 Å]. B has 6 Ni at 2.03 Å and 3 Nd at 2.86 Å [BNi₆Nd₃ tricapped trigonal prism].", "Formation energy: −0.377 eV per atom, from double hcp Nd (space group P6_3/mmc), ferromagnetic fcc Ni (space group Fm-3m) and α-rhombohedral B (space group R-3m).", "Magnetism: undecided, since the lowest states are too close to rank with confidence. One has a net moment of 1.2 μB per formula unit, and the results here are for another, which is antiferromagnetic, with no net moment. Spins are parallel out to 6.56 Å, and opposed in all of the Ni2–Ni2 pairs at 6.90 Å and in none at 6.93 Å. The spins form (001) layers 1.9 to 6.9 Å apart, three up and three down. The moments within atomic spheres, whose radii are about 0.4 of each atom's shortest bond and so grow with it, are Ni1 ±0.25, Ni2 ±0.16, Ni3 ±0.03 μB. DFT often gives a metal weak moments that the real one lacks, so these may not be real. Nd's 4f moment is left out, since its 4f electrons are held in the core.", "This is the lowest state found from six collinear starts. On the structure relaxed from parallel spins, rougher runs with fewer k-points give the states these energies in meV per magnetic atom, by the share of Ni2–Ni2 pairs that are opposed: this order (all at 6.90 Å and none at 6.93 Å), −0.2; parallel (0.2 μB on only 3/7 of the Ni), 0; no moments, +2.6. With the full k-points, and relaxed only where that promised a gain, this state lies 0.2 meV per magnetic atom below parallel spins. Relaxing this order promised next to no gain, so its structure is the one to which the parallel start relaxed. The atoms that count as magnetic here are 54% of the Ni.", "Band gap (PBEsol): none, so it is a metal. The density of states at the Fermi level, averaged over about 0.1 eV, is 0.70 per eV per atom."]}, "run_times": {"this_calculation": ["The learned potential PET-OMat, first guess at the structure, which DFT may not use (18 atoms): 7 s on 4 vCPUs (AMD EPYC).", "Our DFT code, PBEsol single point, 5 runs (18 atoms): from 8 s (196 k-points, light settings) to 67 s (196 k-points, spin-polarised, light settings) on 4 vCPUs (AMD EPYC), summing to 2.5 min.", "Our DFT code, PBEsol single point, 6 runs (spin-polarised): from 17 s (36 atoms, 98 k-points, light settings) to 4.3 min (36 atoms, 96 k-points, light settings) on 16 vCPUs, summing to 8.0 min.", "Our DFT code, PBEsol relaxation (18 atoms, 256 k-points, spin-polarised, 6 steps): 95 s on 16 vCPUs (Intel Xeon).", "Our DFT code, PBEsol single point with band energies (36 atoms, 300 k-points, bands at 66 k-points, spin-polarised): 84 s on 16 vCPUs (AMD EPYC).", "Together these used 3.1 vCPU-hours."]}}